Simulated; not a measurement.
{"formula": "PbCPH6Br3", "space_group": "Pm", "property": "band gap", "method": {"name": "HSE06, without phonons or spin–orbit coupling, but for the values that name the coupling", "program": "dft", "known_error": "In our tests on 56 compounds of Tl, Pb or Bi, HSE06 without spin–orbit coupling missed the measured gap by 0.5 eV on average, and was usually too wide."}, "notes": ["The change that spin–orbit coupling makes to the gap is from HSE06 made self-consistent with it.", "If this is a halide perovskite, its gap with the coupling is far too narrow: in our tests by 0.5 eV with germanium, and in static cubic cells by 1.1 to 2.1 with tin and 1.5 with lead.", "Coordinates of k are in the reciprocal axes of the conventional cell."], "caution": "The crystal's structure or ground state is in some doubt; see the notes after the results.", "values": {"band_gap_eV": 2.45, "gap_type": "direct", "valence_top_at": "zone-boundary point k = (0.5, 0.5, −0.5)", "conduction_bottom_at": "zone-boundary point k = (0.5, 0.5, −0.5)", "least_direct_gap_eV": 2.45, "band_gap_with_spin_orbit_eV": 1.24, "least_direct_gap_with_spin_orbit_eV": 1.24}, "structure": {"cell": {"a": 5.966, "b": 6.052, "c": 5.995, "beta": 95.6}, "sites": [["Pb", "1a", 0, 0, 0], ["C", "1b", 0.387, 0.5, 0.5996], ["P", "1b", 0.5944, 0.5, 0.405], ["H", "1b", 0.2211, 0.5, 0.5058], ["H", "1b", 0.8104, 0.5, 0.518], ["H", "2c", 0.4077, 0.3523, 0.7038], ["H", "2c", 0.5726, 0.3126, 0.2667], ["Br", "1a", 0.5, 0, -0.0234], ["Br", "1a", 0.9652, 0, 0.5088], ["Br", "1b", 0.9966, 0.5, 0.0268]], "relaxed_in": "r²SCAN+rVV10", "starting_structure": "a calculated one from the Alexandria database"}, "ground_state": {"method": "r²SCAN+rVV10", "program": "dft", "energy_above_hull_meV_per_atom": 3, "band_gap_eV": 2.16, "band_gap_with_spin_orbit_eV": 1.0, "magnetic_order": "none"}, "notes_on_the_results": {"notes": ["The remaining notes are on the crystal's structure and ground state.", "The crystal's strongest bonds, judged by their lengths, formed layers before its relaxation, and now form a three-dimensional network."]}, "run_times": {"this_property": ["HSE06 single point with band energies, 2 runs (12 atoms, bands at 2 k-points): 17 s (54 k-points) and 18 s (3×3×3 k-mesh) on 16 vCPUs (Intel Xeon).", "HSE06+SOC single point with band energies (12 atoms, 3×3×3 k-mesh, bands at 2 k-points): 88 s on 16 vCPUs (Intel Xeon).", "Together these used 33 vCPU-minutes."]}}